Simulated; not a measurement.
{"formula": "Gd3YFe4O12", "space_group": "Pm", "property": "magnetic ordering temperature, exchange couplings and magnons", "method": {"name": "r²SCAN linear response, with a classical Monte Carlo", "program": "The DFT code and UppASD 6.0.2", "known_error": "On insulators it came within a fifth of the measured ordering temperature for 10 of 16 in our first test, but within a quarter for only 3 of 11 in a second, where it gave 0.5 to 5 times the measured one."}, "notes": ["These values belong to the calculated collinear order, which may well not be the real one, and another order would have others.", "The spins are turned slightly, with all the electrons free to relax, and the energy is mapped on E = −Σ J e·e over pairs of unit vectors, so a positive J favours parallel spins.", "The response is on a k-mesh of 80 points, with 212 empty bands and a smearing of 0.05 eV.", "The response leaves out the U with which the crystal was relaxed.", "The Curie–Weiss temperature is much rougher than an ordering temperature, and can have the wrong sign where couplings compete.", "A coupling's neighbours are the number of such pairs that an atom of its first site has, on average.", "For Cr, Mn, Fe and Ni, r²SCAN's couplings are about 1.1 to 1.7 times too strong (judging by Alaei et al., arXiv:2504.15764). Classical spins order too low, which partly hides that in the temperature.", "An element's sites are numbered as they come in the structure.", "The remaining notes are on the crystal's structure and ground state.", "In our tests on oxides, the gap in r²SCAN with a U missed measured ones by 0.5 eV on average, and was about as often too wide as too narrow.", "r²SCAN+U can choose the wrong magnetic order, or give one to a crystal that really has none."], "caution": "Some of these results are doubtful; see the notes after them.", "values": {"curie_temperature_K": null, "mean_field_temperature_K": null, "curie_weiss_temperature_K": -343, "model_keeps_the_order": true, "magnon_bandwidth_meV": 98, "mean_spins_with_what_they_induce_μB": {"Gd1": 6.99, "Gd2": 6.99, "Gd3": 6.99, "Fe1": 4.72, "Fe2": 4.72}, "chief_couplings": [{"pair": "Gd3–Fe1", "distance_Å": 3.1, "neighbours": 2, "spins": "half opposed", "J_meV": -4.2}, {"pair": "Gd2–Fe1", "distance_Å": 3.11, "neighbours": 2, "spins": "half opposed", "J_meV": -3.9}, {"pair": "Gd1–Fe2", "distance_Å": 3.11, "neighbours": 2, "spins": "half opposed", "J_meV": -4.0}, {"pair": "Gd3–Fe2", "distance_Å": 3.23, "neighbours": 2, "spins": "half opposed", "J_meV": -2.5}, {"pair": "Gd2–Fe2", "distance_Å": 3.23, "neighbours": 2, "spins": "half opposed", "J_meV": -2.3}, {"pair": "Gd1–Fe1", "distance_Å": 3.23, "neighbours": 2, "spins": "half opposed", "J_meV": -2.3}, {"pair": "Fe1–Fe1", "distance_Å": 3.82, "neighbours": 1, "spins": "opposed", "J_meV": -32.4}, {"pair": "Fe1–Fe1", "distance_Å": 3.85, "neighbours": 1, "spins": "opposed", "J_meV": -32.0}, {"pair": "Fe2–Fe2", "distance_Å": 3.82, "neighbours": 1, "spins": "opposed", "J_meV": -33.6}, {"pair": "Fe2–Fe2", "distance_Å": 3.85, "neighbours": 1, "spins": "opposed", "J_meV": -32.0}, {"pair": "Fe1–Fe2", "distance_Å": 3.87, "neighbours": 4, "spins": "opposed", "J_meV": -35.2}]}, "structure": {"cell": {"a": 5.332, "b": 7.671, "c": 5.615, "beta": 90.03}, "sites": [["Gd", "1a", 0, 0, 0], ["Gd", "1a", 0.4654, 0, 0.4983], ["Gd", "1b", 0.4998, 0.5, 0.6281], ["Y", "1b", 0.9647, 0.5, 0.1306], ["Fe", "2c", 0.4826, 0.2511, 0.0634], ["Fe", "2c", 0.9833, 0.2508, 0.5641], ["O", "1a", 0.5866, 0, 0.0972], ["O", "1a", 0.8786, 0, 0.599], ["O", "1b", 0.0876, 0.5, 0.5234], ["O", "1b", 0.3709, 0.5, 0.0278], ["O", "2c", 0.1794, 0.1962, 0.2621], ["O", "2c", 0.2883, 0.1965, 0.7608], ["O", "2c", 0.6809, 0.3057, 0.3633], ["O", "2c", 0.7891, 0.3072, 0.8676]], "relaxed_in": "r²SCAN+U (U = 2.5 eV on Fe)", "starting_structure": "a calculated one from the Materials Project"}, "ground_state": {"method": "r²SCAN+U", "program": "dft", "energy_above_hull_meV_per_atom": 1, "magnetic_order": "ferrimagnetic", "kind_of_order_is_decided_in_this_method": false}, "notes_on_the_results": {"notes": ["In this calculation it is an insulator.", "All of one atom's couplings add up to: Gd1 +1.55, Gd2 +2.45, Gd3 +1.42, Fe1 +215, Fe2 +216 meV. In such a sum each counts as positive where it favours this order. The model fades them out between 7 and 14 Å, and each sum is of the faded ones, though the chief couplings are given whole. In the model, parallel spins lie 125 meV per spin above this order, with the structure held.", "This order isn't quite stable in the model, but cooling it in UppASD finds nothing that is lower by a thousandth of its energy.", "In a classical Monte Carlo (UppASD) it orders at 600 K, against 832 K in mean field. In a ferrimagnet the Curie–Weiss temperature describes only the susceptibility far above the transition, and says little about the transition itself. But the spins that order there have next to no net moment, which lies on others that would order lower, so that is no Curie temperature.", "The magnons are from linear spin-wave theory without anisotropy, and the long waves' energy doesn't go as the square of their wavevector, so no stiffness is given for them.", "With the same couplings, quantum spins that all had one S would have mean-field and Curie–Weiss temperatures (S + 1)/S times as large as these classical ones. But the model's moments differ in size, and if the real spins do too, no such factor holds.", "The remaining notes are on the crystal's structure and ground state.", "The magnetic order is undecided, since the lowest states are too close to rank with confidence."]}, "run_times": {"this_property": ["r²SCAN single point (20 atoms, 64 k-points, spin-polarised, light settings): 24 s on 16 vCPUs (Intel Xeon).", "r²SCAN single point with exchange couplings (20 atoms, 80 k-points, spin-polarised): 22 min on 16 vCPUs (Intel Xeon).", "UppASD, classical Heisenberg Monte Carlo temperature scan with the model's ground state and spin waves (7 spins and 1,197 couplings per cell, supercells of some thousands of spins): 27 s on 16 vCPUs (AMD EPYC).", "Together these used 6.2 vCPU-hours."]}}